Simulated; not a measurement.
{"material": "amorphous SiO₂/largely crystalline HfO₂ with an oxide layer of 50% Be and 50% La, at 3.6×10¹⁴ cations/cm²", "family": "thinner and thicker dipole layers between amorphous silica and largely crystalline hafnia", "design": {"dopant": "La", "codopant": "Be", "share": 50, "cations": 4}, "added_cations_1e14_per_cm2": {"Be": 1.81, "La": 1.81}, "method": "Learned potentials made this structure. NEP89 quenched the two films, and PET-MAD relaxed them, and then, with every mass set to 25 u, melted the middle of the stack at 5000 K, held it at 3200 K for 4.5 ps, cooled it to 1400 K in 9 ps and then to 100 K, and relaxed it. r²SCAN at 500 eV (PAW, Γ point, dipole correction) then relaxed it for up to 12 steps, towards 0.12 eV/Å. Atoms tagged 0 stayed where the potentials put them, and those tagged 2 moved as one body. The undoped stacks' and crystalline oxides' values were calculated beforehand in the DFT code, with the same PAW files. A threshold shift is the vacuum step of a blank, which is the same stack with a layer of HfO₂, less this stack's. The blank's layer has as many cations as this one. What HSE06 adds to the blank is taken from a blank with eight. No cell was tested for whether bonds still join the silica to the hafnia.", "check_against_measurements": "At this dose the method failed its check. With La, Al and Y, mean shifts from the blank were 0.165 V off, where predicting no shift gives 0.166, though the three came out in the measured order. From the stack with no layer, which wasn't the check's zero, they were 0.05 V off. The measured values were interpolated or scaled from other doses, and the other elements and quantities are unchecked at this one. No measured shift was compared for Be. Measured with La alone, in other stacks: −55 mV for each 10¹⁴/cm² (Suarez-Segovia et al., IEEE Electron Device Letters), and −0.35 V from a cap of unknown dose (Sato et al., VLSI Symposium 2008).", "limits": "There is no silicon channel, gate metal or fixed charge, and the layer was put at the interface by hand. The potentials have no explicit long-range electrostatics. PET-MAD's energies favour large dipoles more than r²SCAN's do, so it probably exaggerates differences between layers. The slab's free faces can set its gap. The melt's height is fixed by an assumed volume for each oxide, which the added thickness mostly repeats.", "note": "This is one small glass. Its step scatters from glass to glass by 0.6 to 1.2 V, depending on the layer, so only the mean of many is a prediction. A state's shares are as the DFT code divides it among the atoms, and another division would give other shares.", "zero_of_the_shifts": "The blank only adds HfO₂ to HfO₂, which should shift nothing, yet its vacuum step lies 0.21 ± 0.05 V from that of the stack with no layer, for an unknown cause. So the zero of these shifts is unsure by about that much, and those from the blank were mostly more negative than the measured ones.", "threshold_shift_of_all_cells_V": {"mean": -0.301, "standard_error": 0.077, "cells": 127, "mean_from_the_stack_with_no_layer": -0.089}, "r2SCAN": {"vacuum_step_hafnia_less_silica_eV": -0.174, "slab_gap_eV": 4.023, "highest_filled_state_shares": {"O": 0.82, "Si": 0.0, "Hf": 0.03, "Be": 0.0, "La": 0.15}, "lowest_empty_state_shares": {"O": 0.7, "Si": 0.23, "Hf": 0.04, "Be": 0.0, "La": 0.03}, "threshold_shift_V": -0.587, "largest_force_left_eV_per_angstrom": 0.118, "dopants": {"Be": {"effective_coordination_number": 3.93, "oxygen_bond_angstrom": 1.664, "share_of_its_oxygens_on_Si": 0.12, "share_of_its_oxygens_on_Hf": 1.0}, "La": {"effective_coordination_number": 3.16, "oxygen_bond_angstrom": 2.249, "share_of_its_oxygens_on_Si": 0.0, "share_of_its_oxygens_on_Hf": 0.86}}, "Si_O_Si_bridges": 48, "oxygens_on_one_Si": 1, "O_O_bonds": 0}, "structure_from_the_learned_potentials": {"cell_angstrom": [10.5, 10.5, 28.0], "elements": "O Si O O O Si Si Si Si O O Si O O Si O O Si O O O Si O O O O O Si Si Si O O O O O Si O Si O Si O O O Si Si O O O Si Si O O Si O Si O O O O O O Si O O Si O O O O O O Si Hf O O Hf O Hf O Hf O O Hf O Hf O O O O O Hf Hf Hf O O Hf O O O Hf O Hf O Hf O O O O Hf Hf Hf Hf O Hf O O O Hf O O O O O Hf O Hf O O O O Hf O O O O Hf O O O O O Hf O O O Be O La O O Be La O", "tags": "000101101000011110101101111000110100010111000001100111101000011001010111222211211122221111112221221122221111221112222112212122111112211121222211111111111", "positions_angstrom": [[9.705, 2.914, 5.493], [5.353, 4.503, 6.904], [2.316, 9.972, 6.018], [6.19, 3.662, 10.774], [0.91, 6.389, 7.834], [9.336, 6.033, 11.852], [5.257, 10.456, 11.916], [0.956, 6.766, 6.234], [1.66, 7.015, 11.844], [6.154, 0.969, 8.1], [7.594, 1.298, 5.931], [10.492, 2.656, 8.644], [0.578, 3.699, 7.548], [7.625, 8.403, 10.884], [4.948, 2.667, 11.031], [1.584, 7.256, 10.244], [2.188, 10.09, 10.422], [9.18, 1.547, 6.27], [5.316, 10.124, 10.322], [6.654, 5.392, 6.525], [1.151, 3.48, 11.89], [2.299, 9.875, 12.033], [1.204, 1.643, 9.021], [1.009, 0.125, 12.709], [7.382, 8.124, 14.317], [5.541, 1.587, 12.106], [8.132, 6.751, 12.671], [7.882, 5.614, 7.53], [3.874, 9.891, 6.554], [2.011, 6.292, 9.019], [0.197, 6.667, 12.411], [6.402, 6.246, 10.174], [5.508, 2.968, 6.387], [2.582, 5.727, 12.174], [10.183, 0.298, 5.92], [0.75, 9.684, 6.483], [4.953, 0.424, 5.852], [7.743, 7.165, 9.861], [9.308, 1.839, 7.868], [2.413, 4.356, 11.325], [10.156, 10.484, 10.45], [3.741, 3.515, 11.667], [0.666, 5.363, 5.411], [6.073, 1.426, 6.534], [3.725, 6.947, 6.717], [9.153, 5.271, 6.686], [5.13, 4.514, 8.525], [2.196, 4.813, 9.762], [10.067, 3.205, 11.574], [10.303, 4.247, 6.227], [4.221, 5.457, 6.259], [9.864, 3.256, 9.99], [0.965, 0.076, 9.459], [8.968, 9.616, 12.688], [6.324, 4.741, 9.594], [3.804, 10.355, 8.119], [9.226, 4.443, 12.203], [2.442, 7.147, 5.781], [4.506, 8.368, 6.48], [0.769, 9.697, 8.117], [0.193, 8.203, 6.017], [7.649, 8.595, 12.654], [6.293, 9.553, 12.682], [7.91, 7.113, 8.181], [4.909, 0.551, 9.068], [2.235, 8.336, 12.511], [7.689, 4.542, 8.751], [4.359, 1.931, 9.731], [3.37, 6.848, 8.313], [3.746, 10.374, 12.507], [9.114, 6.347, 10.297], [9.977, 0.196, 12.067], [0.924, 6.737, 22.15], [0.916, 2.735, 20.582], [0.924, 5.26, 20.766], [4.422, 1.483, 22.163], [1.085, 6.127, 16.957], [5.977, 10.471, 17.017], [2.673, 5.586, 22.582], [9.874, 5.009, 17.128], [6.095, 3.906, 18.934], [4.359, 6.227, 16.898], [6.171, 4.146, 21.056], [6.174, 0.334, 22.589], [0.92, 1.48, 22.162], [7.92, 0.013, 20.768], [7.93, 4.08, 17.105], [2.955, 2.318, 14.496], [2.702, 9.179, 18.676], [2.751, 6.644, 18.751], [7.9, 7.904, 18.44], [4.382, 2.339, 18.523], [7.922, 6.736, 22.153], [4.418, 7.984, 20.575], [0.922, 0.015, 20.761], [7.781, 6.041, 14.661], [2.67, 2.776, 22.537], [7.917, 2.736, 20.577], [6.206, 6.617, 18.662], [0.902, 2.305, 18.504], [6.174, 8.026, 22.53], [7.921, 1.484, 22.161], [4.423, 0.011, 20.774], [2.672, 4.144, 21.061], [9.507, 6.601, 18.341], [0.588, 8.698, 16.712], [2.64, 1.376, 19.075], [7.424, 6.806, 16.487], [6.172, 9.398, 21.058], [9.671, 9.4, 21.047], [9.9, 10.234, 16.879], [6.073, 5.131, 17.221], [9.77, 3.834, 18.936], [4.422, 6.731, 22.158], [2.666, 8.029, 22.528], [9.664, 2.78, 22.539], [7.918, 7.986, 20.568], [2.746, 5.13, 17.418], [6.282, 4.843, 15.034], [9.673, 5.591, 22.58], [4.421, 5.26, 20.767], [1.263, 0.765, 17.163], [9.672, 8.031, 22.518], [4.508, 7.803, 18.336], [4.418, 2.732, 20.577], [2.67, 9.397, 21.053], [4.421, 3.655, 16.929], [2.675, 3.848, 18.937], [5.399, 8.599, 16.511], [6.126, 9.178, 18.934], [0.93, 7.738, 18.355], [9.673, 0.336, 22.578], [6.172, 5.584, 22.581], [6.335, 1.449, 18.401], [9.842, 0.581, 15.158], [7.936, 2.682, 18.53], [2.667, 0.334, 22.581], [9.454, 5.2, 15.16], [7.921, 5.263, 20.765], [0.924, 7.985, 20.564], [6.169, 2.777, 22.532], [9.67, 4.148, 21.061], [6.284, 1.021, 15.434], [9.456, 1.404, 18.136], [0.962, 3.583, 16.89], [2.658, 0.185, 17.976], [9.624, 1.809, 12.284], [0.882, 2.133, 14.855], [4.1, 0.656, 17.297], [7.885, 9.309, 16.849], [6.904, 8.295, 15.855], [5.057, 2.663, 14.656], [9.657, 9.11, 18.914]]}, "structure_after_r2SCAN": {"cell_angstrom": [10.5, 10.5, 28.0], "elements": "O Si O O O Si Si Si Si O O Si O O Si O O Si O O O Si O O O O O Si Si Si O O O O O Si O Si O Si O O O Si Si O O O Si Si O O Si O Si O O O O O O Si O O Si O O O O O O Si Hf O O Hf O Hf O Hf O O Hf O Hf O O O O O Hf Hf Hf O O Hf O O O Hf O Hf O Hf O O O O Hf Hf Hf Hf O Hf O O O Hf O O O O O Hf O Hf O O O O Hf O O O O Hf O O O O O Hf O O O Be O La O O Be La O", "tags": "000101101000011110101101111000110100010111000001100111101000011001010111222211211122221111112221221122221111221112222112212122111112211121222211111111111", "positions_angstrom": [[9.705, 2.914, 5.493], [5.353, 4.503, 6.904], [2.316, 9.972, 6.018], [6.19, 3.681, 10.769], [0.91, 6.389, 7.834], [9.322, 6.096, 11.858], [5.254, 10.503, 11.91], [0.956, 6.766, 6.234], [1.663, 7.057, 11.834], [6.154, 0.969, 8.1], [7.594, 1.298, 5.931], [10.492, 2.656, 8.644], [0.578, 3.699, 7.548], [7.647, 8.47, 10.838], [4.941, 2.689, 11.009], [1.594, 7.277, 10.229], [2.21, 10.096, 10.402], [9.18, 1.547, 6.27], [5.306, 10.137, 10.321], [6.654, 5.392, 6.525], [1.139, 3.551, 11.898], [2.304, 9.921, 12.022], [1.204, 1.643, 9.021], [1.047, 0.236, 12.666], [7.505, 8.361, 14.297], [5.533, 1.625, 12.089], [8.138, 6.869, 12.658], [7.882, 5.614, 7.53], [3.874, 9.891, 6.554], [2.011, 6.292, 9.019], [0.202, 6.697, 12.389], [6.41, 6.27, 10.166], [5.508, 2.968, 6.387], [2.6, 5.778, 12.166], [10.183, 0.298, 5.92], [0.75, 9.684, 6.483], [4.953, 0.424, 5.852], [7.748, 7.203, 9.855], [9.308, 1.839, 7.868], [2.414, 4.402, 11.329], [10.171, 10.523, 10.435], [3.746, 3.564, 11.609], [0.666, 5.363, 5.411], [6.073, 1.426, 6.534], [3.725, 6.947, 6.717], [9.153, 5.271, 6.686], [5.13, 4.514, 8.525], [2.184, 4.825, 9.758], [10.059, 3.28, 11.554], [10.303, 4.247, 6.227], [4.221, 5.457, 6.259], [9.886, 3.322, 9.963], [0.977, 0.079, 9.459], [9.011, 9.714, 12.646], [6.326, 4.762, 9.596], [3.804, 10.355, 8.119], [9.205, 4.504, 12.186], [2.442, 7.147, 5.781], [4.506, 8.368, 6.48], [0.769, 9.697, 8.117], [0.193, 8.203, 6.017], [7.697, 8.711, 12.617], [6.307, 9.604, 12.644], [7.91, 7.113, 8.181], [4.909, 0.551, 9.068], [2.2, 8.387, 12.509], [7.689, 4.542, 8.751], [4.362, 1.941, 9.71], [3.37, 6.848, 8.313], [3.754, 10.392, 12.498], [9.108, 6.381, 10.298], [10.015, 0.297, 12.049], [1.078, 7.188, 22.1], [1.07, 3.186, 20.532], [1.078, 5.711, 20.716], [4.576, 1.934, 22.112], [1.232, 6.564, 16.931], [6.151, 10.882, 16.976], [2.828, 6.038, 22.532], [10.042, 5.432, 17.097], [6.238, 4.324, 18.89], [4.509, 6.654, 16.874], [6.326, 4.597, 21.006], [6.328, 0.786, 22.538], [1.074, 1.931, 22.112], [8.074, 0.465, 20.718], [8.081, 4.516, 17.074], [3.103, 2.616, 14.333], [2.863, 9.63, 18.617], [2.9, 7.079, 18.716], [8.051, 8.318, 18.409], [4.538, 2.757, 18.485], [8.076, 7.187, 22.103], [4.573, 8.435, 20.524], [1.076, 0.466, 20.71], [7.901, 6.332, 14.705], [2.825, 3.228, 22.486], [8.071, 3.187, 20.526], [6.343, 7.047, 18.65], [1.066, 2.738, 18.461], [6.329, 8.477, 22.48], [8.075, 1.936, 22.11], [4.577, 0.462, 20.723], [2.826, 4.596, 21.01], [9.658, 7.032, 18.3], [0.755, 9.137, 16.666], [2.799, 1.802, 19.018], [7.56, 7.178, 16.488], [6.326, 9.849, 21.008], [9.825, 9.852, 20.996], [10.037, 10.65, 16.838], [6.199, 5.547, 17.218], [9.934, 4.268, 18.881], [4.577, 7.182, 22.107], [2.82, 8.48, 22.477], [9.818, 3.232, 22.488], [8.072, 8.437, 20.517], [2.89, 5.57, 17.385], [6.377, 5.176, 15.042], [9.827, 6.042, 22.53], [4.575, 5.711, 20.717], [1.415, 1.206, 17.102], [9.826, 8.482, 22.467], [4.656, 8.236, 18.299], [4.573, 3.183, 20.527], [2.825, 9.848, 21.002], [4.556, 4.067, 16.888], [2.821, 4.279, 18.887], [5.568, 9.006, 16.465], [6.285, 9.621, 18.878], [1.077, 8.178, 18.308], [9.827, 0.788, 22.528], [6.326, 6.036, 22.531], [6.503, 1.876, 18.344], [9.978, 0.968, 15.103], [8.095, 3.108, 18.488], [2.822, 0.785, 22.531], [9.626, 5.56, 15.122], [8.076, 5.714, 20.715], [1.078, 8.436, 20.514], [6.323, 3.228, 22.481], [9.824, 4.599, 21.011], [6.504, 1.421, 15.396], [9.609, 1.84, 18.076], [1.128, 4.013, 16.834], [2.822, 0.621, 17.911], [9.607, 1.885, 12.224], [1.046, 2.503, 14.848], [4.268, 1.088, 17.227], [8.047, 9.689, 16.781], [7.048, 8.651, 15.833], [5.186, 3.02, 14.677], [9.804, 9.546, 18.857]]}, "run_times": ["melt and quench of 2 cells with the learned potential PET-MAD, 64 runs (153 atoms): 1,815 to 4,744 s each on 4 vCPUs (AMD EPYC, Intel Xeon).", "r²SCAN relaxation, 127 runs (153 atoms): 96 to 649 s each on 16 vCPUs (AMD EPYC, Intel Xeon).", "HSE06 single point, 4 runs (153 atoms): 370 to 755 s each on 16 vCPUs (AMD EPYC, Intel Xeon)."]}